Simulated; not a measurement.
{"formula": "Ba2SrWO6", "space_group": "R-3", "property": "point defect", "of": {"defect": "F on O's site"}, "method": {"name": "HSE06 supercell at one k-point, with the atoms held where r²SCAN left them after a search in PBEsol, and corrected for its size", "program": "VASP 6.6.1, with our DFT code for the band gap and the permittivities, and pydefect 0.10.1 for the correction"}, "notes": ["Charges from +1 to −1 were calculated, in a supercell of 60 atoms whose images lie 10.4 Å apart. There, at one mean-value k-point, away from Γ, VASP relaxed nine defect structures with PBEsol, and then, with r²SCAN, the best at each charge that the defect held. A relaxation stops, often at its first step in the second functional, once it is predicted to gain under 4 meV more in the first or 8 meV in the second, and that gain is counted. One that runs out of steps may have up to 50 meV left. The size correction (after Kumagai and Oba) uses a static permittivity of 21 to 43 by axis.", "Only the nearest neighbours are listed, so longer bonds may be left out.", "In such a compound of W, HSE06's gap may be too wide as well as too narrow, and the levels' depths err with it.", "The remaining notes are on the crystal's structure and ground state.", "In a wide-gap oxide of Ti, V, Nb, Ta, Mo or W, the gap in r²SCAN is typically 0 to 15% below the measured edge of absorption, by our tests."], "caution": "Some of these results are doubtful; see the notes after them.", "structure": {"cell": {"a": 6.125, "c": 14.634}, "sites": [["Ba", "6c", 0, 0, 0.2525], ["Sr", "3a", 0, 0, 0], ["W", "3b", 0, 0, 0.5], ["O", "18f", 0.0444, 0.4612, 0.2426]], "relaxed_in": "r²SCAN", "starting_structure": "a calculated one from the Materials Project"}, "values": {"host_band_gap_eV": 4.44, "stable_charges": [1, 0], "further_charges_may_be_stable": true, "transition_levels": [{"charges": "+1/0", "above_valence_band_eV": null, "below_conduction_band_eV": null}]}, "ground_state": {"method": "r²SCAN", "program": "our DFT code", "energy_above_hull_meV_per_atom": 0, "magnetic_order": "none"}, "notes_on_the_results": {"notes": ["VASP then ran HSE06 on two of the defect's structures and on the perfect cell, with the atoms held. Those are the states that were stable in r²SCAN or might become so, and the hybrid hasn't tested any other charge. The valence-band top is the perfect cell's highest level, moved by r²SCAN's step from its k-point to the true top, and the gap of 4.4 eV is HSE06's by our DFT code. These values leave out spin–orbit coupling, which narrows the ground state's gap by 0.02 eV.", "As the Fermi level rises through the gap, the defect's charge goes from +1 to 0. (+1/0) isn't settled: at a charge of 0, the study in r²SCAN, with self-interaction taken out, traps its electron, and the hybrid binds it less than that study does, and by under 0.6 eV if at all, on a structure from that study. It isn't known whether the defect can turn negative.", "Counting from the valence-band top, the study from r²SCAN's energies, in the same gap, has (+1/0) at 3.75 eV. That study's energy at a charge of 0 isn't plain r²SCAN's, whose self-interaction tends to spread a carrier. The trapped electron's energy is taken from its orbital, as calculated in the same structure without that carrier.", "At a charge of +1, it has 1 W at 2.24 Å, 1 Sr at 2.39 Å, 3 Ba at 2.67 to 3.22 Å and 3 O at 2.69 to 2.72 Å, where O had 1 W at 1.93 Å, 1 Sr at 2.43 Å, 3 Ba at 2.70 to 3.12 Å and 3 O at 2.73 Å.", "With self-interaction taken out, the study in r²SCAN traps an electron 0.68 eV from the conduction-band bottom, at a charge of 0. Methods can differ by half an eV or more on such a carrier, even on one structure.", "At a charge of −1 the extra electrons spread widely from each of the search's usual starting structures that settled in PBEsol, whose conduction band lies too low. So three distorted starting structures were relaxed again at a k-point where that band lies 0.07 eV higher. None gave a settled structure with those electrons localised in the gap. A DX centre isn't ruled out.", "These further numbers aren't settled. A state at a charge of 0 isn't counted, since a carrier is bound less than in r²SCAN with its self-interaction taken out. If it is counted, then by HSE06's own states, at +1 and 0, (+1/0) lies 0.31 eV below the conduction-band bottom.", "No starting structure put a second electron into the first one's distortion, so a state with two may lie lower than any here, which would deepen its level or add one.", "Another form of this crystal is 1 meV per atom lower, so this one may be unstable to a distortion that this supercell can't hold."], "on_the_method": {"known_error": "Twenty donors' levels were 0.13 eV from measured ones on average, but the eight deeper than 0.1 eV were 0.3 off and the worst 1.2."}}, "run_times": {"this_property": ["Our DFT code, r²SCAN single point (10 atoms, 4×4×4 k-mesh): 7 s on 4 vCPUs (AMD EPYC).", "Our DFT code, HSE06 single point with band energies (10 atoms, 3×3×3 k-mesh, bands at 2 k-points): 21 s on 16 vCPUs (AMD EPYC).", "Our DFT code, r²SCAN single point with band energies (10 atoms, 5×5×5 k-mesh, bands at 4 k-points): 6 s on 4 vCPUs (AMD EPYC).", "Our DFT code, r²SCAN DFPT Γ-point phonons, permittivity and Born charges with their ground state (10 atoms, 4×4×4 k-mesh, further k-points of its own for the field's response): 17 s on 16 vCPUs (AMD EPYC).", "pydefect, finite-size charge corrections, 12 runs: 2 to 4 s each on 4 vCPUs (AMD EPYC), summing to 30 s.", "Its runs, timed or not, include those on the perfect crystal, and the semilocal search for the defect's structures."]}}